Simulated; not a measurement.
{"molecule": "ZnMe(OSiH3)", "what": "The cross section and rate for the ionisation of methyl(siloxo)zinc by electrons, with its polarisability, in the gas", "formula": "CH6OSiZn", "ligands": {"Me": "methyl", "OSiH3": "siloxo"}, "about": "Each species is calculated as one molecule in vacuum, in its lowest form found. Molecules are chosen to fill series, and some have never been made.", "series": ["The ions of MMe(OSiH3), in the gas", "The ions of Zn(OSiH3)X, in the gas", "The ions of ZnMeX, in the gas"], "method": {"structure": "The lowest form found of the neutral, a singlet, from starts that the learned potential OrbMol-v2 proposed. It was relaxed in ωB97X-D3(BJ), in PySCF.", "cross_section": "The binary-encounter-Bethe (BEB) model of Kim and Rudd (Phys. Rev. A 50, 3954), a formula with no fitted constant, on the binding and kinetic energies of Hartree–Fock orbitals from PySCF 2.15.1. Those are in def2-TZVP. The level with the largest share (92%) of the orbital that ωB97X-D3(BJ)'s ion lacks is moved to ωB97M-V's vertical ionisation energy, as is any that lies above that, and the others keep Hartree–Fock's energies, which are often too deep. The rates depend strongly on those levels, so they're rougher than the peak. It's the total over all the ions that a collision gives, but leaves out excitation followed by autoionisation. Orbitals of like energies are listed together. Atoms beyond Ne have that basis uncontracted, and SBKJC core potentials, after Huo and Kim (Chem. Phys. Lett. 319, 576). Ionisation from those cores is left out.", "on_G₀W₀'s_levels": "The same sum, on ωB97X-D3(BJ)'s orbitals in that basis, with their binding energies from PySCF's G₀W₀ (density-fitted, by analytic continuation), and with no level moved. Each estimates a band of the photoelectron spectrum, without spin–orbit coupling, though beyond about 20 eV a real band often breaks up into satellites. Levels that DFT puts deeper than 40 eV only keep DFT's energies, and are marked so. A level's make-up is Löwdin's, in the free atoms' orbitals.", "dipole_and_polarisability": "ωB97M-V without its VV10 term, in PySCF, with all electrons in x2c-TZVPPall and diffuse functions. The polarisability is the electronic part alone, from the dipole in small static fields."}, "checks_against_measurements": ["On 13 measured peak cross sections of main-group molecules (etchants, CO2 and halides of Si, Ga, Ge and Sn), BEB on Hartree–Fock's levels is off by a mean of 1.54 Å² (20.6%), and it misses the limits that were set beforehand (20% in values, 50% in their differences, and 85% of those with the right sign). Its mean signed error is -9.8%, and its largest is 3.71 Å². Its differences between related molecules are 38% off, and 10 of the 11 that are clearly not zero have the right sign. On those 13, BEB on G₀W₀'s levels is off by 22.7%, and misses the limits too. On 7 more (alcohols, oxides of nitrogen and C2H2), which are too few to judge, the two are off by 12.5% and 20.6%, or 16.1% and 19.5% with a rough value for SiMe4.", "The rates, and the cross sections away from the peak, aren't checked.", "On 240 measured photoelectron bands up to 20 eV, of 50 small closed-shell molecules with no metal (matched in order), G₀W₀ is off by a mean of 0.24 eV (1.6%) and at most 1.0 eV, which passes the limit of 3% that was set beforehand. On 58 measured first bands of closed shells, many with heavy atoms, G₀W₀ is off by a mean of 0.15 eV (1.3%) and at most 0.5 eV, which passes the limit of 3% that was set beforehand. Radicals' aren't checked.", "On 16 measured polarisabilities (of hydrides, halides, three metallocenes and OsO4), ωB97M-V is off by a mean of 0.31 Å³ (3.6%), which passes the limit of 6% that was set beforehand, as do its trends. It had no case like this one, so this counts as unchecked."], "vertical_ionisation_energy_eV": {"ωB97M-V": 10.38, "PBE0-D3(BJ)": 10.07, "r²SCAN-D4": 9.84, "B2GP-PLYP-D3(BJ)": 10.56, "CCSD(T)": 10.57}, "Hartree–Fock_orbitals_[binding_eV,kinetic_eV,electrons]": [[11.3, 31.6, 2], [11.6, 35.0, 2, "moved to the ionisation energy"], [11.7, 32.3, 2], [14.1, 43.3, 4], [14.9, 28.5, 4], [15.1, 55.8, 2], [18.7, 52.0, 2], [21.7, 242.8, 2], [21.9, 295.7, 8], [25.3, 45.2, 2], [34.5, 73.6, 2], [106.4, 151.2, 6], [158.7, 79.2, 2], [305.0, 435.9, 2], [558.2, 794.4, 2]], "BEB_cross_section_Å²": {"12 eV": 0.281, "15 eV": 1.3, "20 eV": 3.73, "30 eV": 7.2, "50 eV": 10.1, "70 eV": 10.9, "100 eV": 10.7, "200 eV": 8.88, "500 eV": 5.53, "1000 eV": 3.47}, "its_peak": {"eV": 79, "Å²": 10.9}, "BEB_rate_coefficient_for_Maxwellian_electrons_m³_per_s": {"kT = 2 eV": {"value": 2e-16, "with_the_methods'_highest_and_lowest_ionisation_energies": [1.9e-16, 2.4e-16]}, "kT = 3 eV": {"value": 1.8e-15, "with_the_methods'_highest_and_lowest_ionisation_energies": [1.8e-15, 2e-15]}, "kT = 5 eV": {"value": 1.3e-14, "with_the_methods'_highest_and_lowest_ionisation_energies": [1.3e-14, 1.4e-14]}, "kT = 10 eV": {"value": 7.2e-14, "with_the_methods'_highest_and_lowest_ionisation_energies": [7.1e-14, 7.4e-14]}}, "on_G₀W₀'s_levels": {"G₀W₀_levels_[binding_eV,kinetic_eV,electrons,make-up]": [[10.8, 43.8, 4, "48% O 2p, 36% H 1s"], [11.3, 34.0, 2, "61% C 2p"], [13.0, 43.0, 4, "40% O 2p, 28% Si 3p"], [13.8, 81.1, 2, "47% O 2p"], [14.2, 35.0, 4, "54% C 2p, 36% H 1s"], [16.7, 140.8, 2, "42% Zn 3d, 26% H 1s"], [17.5, 293.5, 8, "97% Zn 3d"], [18.3, 122.3, 2, "36% Zn 3d, 28% O 2p"], [22.4, 38.5, 2, "53% C 2s, 40% H 1s"], [29.2, 74.0, 2, "79% O 2s"], [90.8, 150.5, 6, "100% Zn 3p", "DFT's"], [138.1, 78.8, 2, "99% Zn 3s", "DFT's"], [279.4, 435.5, 2, "99% C 1s", "DFT's"], [522.1, 793.9, 2, "100% O 1s", "DFT's"]], "BEB_cross_section_Å²": {"12 eV": 0.285, "15 eV": 1.49, "20 eV": 4.01, "30 eV": 7.62, "50 eV": 10.7, "70 eV": 11.5, "100 eV": 11.5, "200 eV": 9.66, "500 eV": 6.11, "1000 eV": 3.86}, "its_peak": {"eV": 82, "Å²": 11.6}, "BEB_rate_coefficient_for_Maxwellian_electrons_m³_per_s": {"kT = 2 eV": 2.1e-16, "kT = 3 eV": 2e-15, "kT = 5 eV": 1.4e-14, "kT = 10 eV": 7.6e-14}, "agreement": "Its first level, at 10.78 eV, is 4% above ωB97M-V's vertical ionisation energy without its spin–orbit shift. Its peak is 6% above that on Hartree–Fock's levels, and its rate at kT = 3 eV is 7% above theirs."}, "in_ωB97M-V": {"dipole_moment_D": 2.44, "mean_polarisability_Å³": 9.96}, "atoms_in_ωB97X-D3(BJ)_Å": "Zn 0.000 0.000 0.000; C 1.560 0.709 0.864; H 1.620 1.791 0.722; H 1.532 0.507 1.937; H 2.467 0.259 0.454; Si -2.374 -1.903 -1.094; O -1.453 -0.601 -0.819; H -1.606 -2.989 -1.768; H -3.521 -1.541 -1.966; H -2.919 -2.469 0.173", "run_times": ["ωB97X-D3(BJ) relaxations of a neutral species, with its vibrations, and its single points in four functionals and with spin–orbit coupling, and its ions at that structure, its Hartree–Fock orbitals and its dipole in small fields, in PySCF (10 atoms): 495 s on 4 vCPUs (Intel Xeon).", "ωB97X-D3(BJ) single points of a neutral and its cation, with the neutral's Hartree–Fock orbitals and G0W0 levels, in PySCF (10 atoms): 87 s on 4 vCPUs (AMD EPYC)."]}